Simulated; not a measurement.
{"formula": "FrCeCuS3", "space_group": "Cmcm", "property": "refractive index and optical absorption", "method": {"name": "r²SCAN+rVV10 by independent particles, moved to HSE06's gap, without excitons, local fields, phonons or spin–orbit coupling", "program": "dft", "known_error": "In our tests on 54 crystals with direct gaps over 1.2 eV, it missed the refractive index measured below the gap by 3% on average, while Abbe numbers were about a quarter too high, and absorption near the edge was often only half the measured."}, "notes": ["The onsets share the error of HSE06's gap. In our three tests on gaps that end in an empty f level, HSE06 without spin–orbit coupling lay 0 to 1.1 eV above the measured optical gap.", "Coordinates of k are in the reciprocal axes of the conventional cell.", "The remaining notes are on the crystal's structure and ground state.", "Nearly all the compounds of Fr from which the hull is built are copies of like elements' compounds, so a missing competing phase is likelier than usual.", "r²SCAN leaves the 4f electron of trivalent Ce at the Fermi level, which can make an insulator a metal. A partly filled 4f shell has several states in r²SCAN, and a calculation can end in one that is up to 0.1 eV per atom above the lowest.", "r²SCAN+rVV10 puts Cu's and Ag's filled d levels too high, so such a compound's gap is typically 0.6 to 1.1 eV too narrow, and can close."], "caution": "Some of these results are doubtful; see the notes after them.", "values": {"refractive_index_at_long_wavelengths": 2.47, "electronic_permittivity": 6.09, "refractive_index_at_589_nm": 3.09, "refractive_index_at_589_nm_by_polarisation": {"along a": 3.32, "along b": 2.42, "along c": 3.45}, "birefringence_at_long_wavelengths": 0.409, "birefringence_at_589_nm": 1.034, "abbe_number": null, "onset_of_direct_absorption_at_1_per_μm_eV": 1.97, "onset_above_band_gap_eV": 0.18, "onset_of_direct_absorption_at_10_per_μm_eV": 2.24, "direct_absorption_at_589_nm_per_μm": 4.8, "efficiency_of_an_ideal_solar_cell_0.5_μm_thick_by_direct_absorption_percent": 20.9}, "structure": {"cell": {"a": 4.033, "b": 15.43, "c": 10.421}, "sites": [["Fr", "4c", 0, 0.2608, 0.25], ["Ce", "4a", 0, 0, 0], ["Cu", "4c", 0, 0.5348, 0.25], ["S", "4c", 0, 0.9506, 0.25], ["S", "8f", 0, 0.3878, 0.562]], "relaxed_in": "r²SCAN+rVV10", "starting_structure": "a guess, made by putting other elements into another crystal's structure, with its cell estimated from like compounds, by learned potentials and a fit to DFT's volumes"}, "ground_state": {"method": "r²SCAN+rVV10", "program": "dft", "energy_above_hull_meV_per_atom": 0, "magnetic_order": "none"}, "notes_on_the_results": {"notes": ["Every transition is moved up by 1.08 eV, which makes the least direct gap 1.91 eV, as in HSE06. The band gap in HSE06 is 1.79 eV, and without phonons nothing is absorbed between the two.", "The transition across r²SCAN+rVV10's least direct gap, at the zone-boundary point k = (0, 1, 0), is forbidden or nearly so: its Kane energy 2|p|²/m is under 0.01 eV. The first transition at that point whose mean Kane energy is 1 eV or more lies 2.96 eV higher.", "Some polarisation reaches 1 per μm at 1.95 eV, and at 2.19 eV all of them do, a spread of 0.24 eV. By axis, it is first reached at 2.08 eV along a, 2.19 eV along b and 1.95 eV along c.", "Up to 9 eV, the mean ε₂, smoothed by 0.1 eV, has peaks of 5.3 at 2.6 eV, 6.6 at 5.4 eV and 5.9 at 8.1 eV.", "Light of 589 nm lies above the direct gap, so the index there is the real part of a complex one, which we haven't tested and which can change fast with the wavelength. The mean index rises by 0.1767 from 656 to 486 nm, for an Abbe number of 11.8, which doesn't count, since the crystal absorbs at or near those wavelengths.", "Sunlight (AM1.5G) offers 20.0 mA/cm² above the band gap of 1.79 eV, of which a film 500 nm thick on a mirror, with no reflection at its front, absorbs 15.3 by direct transitions. With only the radiative loss of a perfect absorber with that gap, a film's efficiency would be 20.9%. That is as uncertain as the absorption near the edge.", "The shift exceeds the gap that it corrects, so the strength of the absorption near the edge is uncertain. r²SCAN+rVV10 misplaces the f levels of Ce, so the transitions from or to them are unreliable.", "Spin–orbit coupling, which is left out, narrows the least direct gap by 0.14 eV, and may move the onsets by as much.", "The remaining notes are on the crystal's structure and ground state.", "Its Ce comes out tetravalent, with no moment, which is doubtful in a compound without N, O, F or Cl: in our tests Ce was trivalent in all 30 such compounds that had a gap and a measured structure, though most of their formulas ask for that. So the real crystal, if it exists, may have moments on Ce, and then a narrower gap or none, whatever the method's usual error."]}, "run_times": {"this_property": ["HSE06 single point with band energies (12 atoms, 81 k-points, bands at 7 k-points): 8.8 min on 32 vCPUs (Intel Xeon).", "r²SCAN+rVV10 single point with independent-particle optics, 2 runs (12 atoms, 120 k-points): 1.8 min (1 k-point for the optics, 43 empty bands) and 34 min (83 empty bands, k·p interpolation between the k-points) on 4 vCPUs (Intel Xeon).", "Together these used 7.0 vCPU-hours."]}}